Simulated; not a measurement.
{"formula": "ScZr2Mn9", "space_group": "C2", "property": "magnetic moments under pressure", "method": {"name": "r²SCAN, from cells of slightly less and more volume with the shape and atoms relaxed, at 0 K", "program": "dft", "known_error": "In our tests of r²SCAN on three strongly magnetic metals, the net moment's fall with pressure was within 12% of the measured one in two of them, but three times too small in YFe₂, and in 29 crystals whose d ln m/d ln V was 1 or more, another meta-GGA found no magnetic order in half, and typically differed by a factor of two in the rest."}, "notes": ["r²SCAN can give V, Cr or Mn moments that are too large, or that the real metal lacks, and may then make it far too soft. In one test, on ten metals in which a third or more of the atoms were of those elements and had at least 1 μB, three bulk moduli were 24 to 43% below the measured ones, and the rest within 18%.", "The remaining notes are on the crystal's structure and ground state.", "A non-collinear magnetic order, of which none was calculated, may be lower.", "r²SCAN can give a metal moments that are too large, or that the real one lacks, and can choose the wrong order.", "r²SCAN's large moments on Mn made several metals' volumes over 5% too large in our tests."], "structure": {"cell": {"a": 9.057, "b": 5.209, "c": 8.896, "beta": 109.4}, "sites": [["Sc", "2a", 0, 0, 0], ["Zr", "4c", 0.1446, 0.9801, 0.4273], ["Mn", "2b", 0, 0.4934, 0.5], ["Mn", "4c", 0.0819, 0.4681, 0.2475], ["Mn", "4c", 0.1624, 0.2183, 0.7463], ["Mn", "4c", 0.1675, 0.5159, 0.9983], ["Mn", "4c", 0.1684, 0.7325, 0.7432]], "relaxed_in": "r²SCAN", "starting_structure": "a calculated one from the Alexandria database"}, "values": {"log_moment_slope_with_log_volume": 1.05, "hydrostatic_bulk_modulus_GPa": 69.7}, "ground_state": {"method": "r²SCAN", "program": "dft", "energy_above_hull_meV_per_atom": 54, "magnetic_order": "antiferromagnetic"}, "notes_on_the_results": {"notes": ["With 2% less and more volume (steps of 0.02 in ln V), and the shape and atoms relaxed, in the same magnetic order, the pressure changes by +1.43 and −1.35 GPa, which is a bulk modulus of 69.7 GPa. Each 1% of volume changes a by 0.34%, b by 0.33% and c by 0.33%, and the angles too.", "The integral of the spin density's size, which is 2.89 μB per atom, changes by −2.16% when squeezed and by +2.04% when stretched, so d ln m/d ln V is 1.05.", "The remaining notes are on the crystal's structure and ground state.", "The crystal's relaxation began in space group R-3m with 12 atoms in the primitive cell, and didn't keep that symmetry."]}, "run_times": {"this_property": ["r²SCAN relaxation in a fixed cell, 7 runs (24 atoms, 240 k-points, spin-polarised): from 2.1 min (4 steps) to 6.5 min (5 steps) on 16 vCPUs, summing to 23 min."]}}